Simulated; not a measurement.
{"formula": "Tl4UPu3Te8", "space_group": "R-3m", "property": "Bader charges", "method": {"name": "r²SCAN+rVV10, with Bader's analysis of the density", "program": "our DFT code", "known_error": "In our tests on over 100 crystals, our DFT code's and VASP's mean charges of an element differed by 0.01 e in the median, and by about 0.3 e at most, in perchlorates, where our DFT code's match a calculation with all the electrons."}, "notes": ["A Bader charge is not an oxidation state: in a salt it's usually smaller, and in an alloy it also counts how the atoms share the space.", "Our own script averages the atoms' charges, and gives any maximum of the density on a bond between two like atoms of a non-metal or metalloid to those atoms.", "The values leave out spin–orbit coupling.", "The remaining notes are on the crystal's structure and ground state.", "A partly filled 5f shell has several states in r²SCAN, and a calculation can end in one that is up to 0.1 eV per atom above the lowest, with another gap and another ranking of the magnetic orders. In our tests, r²SCAN's volumes for metals with moments on uranium, plutonium or americium ran from 6% too small to 15% too large.", "The ground state's moments on uranium and plutonium are the spins alone, without the orbital moments that spin–orbit coupling brings. The real moments on uranium and plutonium, and their order, may be quite different, and in many such metals they vanish.", "The ground state leaves out spin–orbit coupling, which may narrow or close its gap.", "r²SCAN+rVV10 can choose the wrong magnetic order, or give one to a crystal that really has none."], "caution": "Some of these results are doubtful; see the notes after them.", "structure": {"cell": {"a": 9.041, "c": 24.111}, "sites": [["Tl", "3a", 0, 0, 0], ["Tl", "9e", 0.5, 0, 0], ["U", "3b", 0, 0, 0.5], ["Pu", "9d", 0.5, 0, 0.5], ["Te", "6c", 0, 0, 0.2395], ["Te", "18h", 0.1662, 0.8338, 0.5732]], "relaxed_in": "r²SCAN+rVV10", "starting_structure": "a calculated one from the Alexandria database"}, "values": {"mean_charges_e": null}, "ground_state": {"method": "r²SCAN+rVV10", "program": "our DFT code", "energy_above_hull_meV_per_atom": 0, "magnetic_order": "antiferromagnetic", "kind_of_order_is_decided_in_this_method": false}, "notes_on_the_results": {"notes": ["A run for this analysis departs from the ground state's: a moment differs by 5.37 μB. So one of the two isn't converged, or they are in different states. For that reason its figures, which follow, don't count as the crystal's values.", "Bader charges, in e, as each element's mean: Tl +0.48, U +1.70, Pu +1.57 and Te −1.04.", "The atoms' regions have mean volumes, in Å³, of: Tl 32.5, U 24.3, Pu 23.6 and Te 43.0.", "The remaining notes are on the crystal's structure and ground state.", "The magnetic order is undecided, since the lowest states are too close to rank with confidence.", "In r²SCAN+rVV10, a gap as narrow as this crystal's is often half the real one, or less."]}, "run_times": {"this_property": ["Our DFT code, r²SCAN+rVV10 single point with Bader charges (32 atoms, 256 k-points, spin-polarised): 29 min on 32 vCPUs (Intel Xeon)."]}}